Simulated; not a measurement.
{"material": "amorphous SiO₂/largely crystalline HfO₂ with an oxide layer of 50% Sc and 50% V", "family": "dipole layers between amorphous silica and largely crystalline hafnia", "design": {"dopant": "Sc", "codopant": "V", "share": 50}, "added_cations_1e14_per_cm2": {"Sc": 3.63, "V": 3.63}, "method": "Learned potentials made this structure. NEP89 quenched the two films, and PET-MAD relaxed them, and then, with every mass set to 25 u, melted the middle of the stack at 5000 K, held it at 3200 K for 4.5 ps, cooled it to 1400 K in 9 ps and then to 100 K, and relaxed it. r²SCAN at 500 eV (PAW, Γ point, dipole correction) then relaxed it for up to 12 steps, towards 0.12 eV/Å. Atoms tagged 0 stayed where the potentials put them, and those tagged 2 moved as one body. The undoped stacks' and crystalline oxides' values were calculated beforehand in the DFT code, with the same PAW files. A threshold shift is the vacuum step of a blank, which is the same stack with a layer of HfO₂, less this stack's.", "check_against_measurements": "This method missed its check: for six elements, differences between mean shifts were 0.32 V off, where 0.25 was allowed and predicting no change gives 0.44. That supports a large change's direction, and not its size. The other quantities are unchecked. Measured with Sc alone, in other stacks: −0.05 V for a whole film of its oxide, with fixed charge taken out (Adachi et al., ECS Transactions 11(4), 157, 2007). No measured shift was compared for V.", "limits": "There is no silicon channel, gate metal or fixed charge, and the layer was put at the interface by hand. The potentials have no explicit long-range electrostatics. PET-MAD's energies favour large dipoles more than r²SCAN's do, so it probably exaggerates differences between layers. The slab's free faces can set its gap. The melt's height is fixed by an assumed volume for each oxide, which the added thickness mostly repeats.", "note": "This is one small glass. Its step scatters from glass to glass by 0.6 to 1.2 V, depending on the layer, so only the mean of many is a prediction. A state's shares are as the DFT code divides it among the atoms, and another division would give other shares.", "zero_of_the_shifts": "The blank only adds HfO₂ to HfO₂, which should shift nothing, yet its vacuum step lies 0.26 ± 0.05 V from that of the stack with no layer, for an unknown cause. So the zero of these shifts is unsure by about that much, and those from the blank were mostly more negative than the measured ones. This layer's mean shift is negative from the blank and positive from the stack with no layer, so the calculation doesn't show which way it moves a threshold.", "threshold_shift_of_all_cells_V": {"mean": -0.174, "standard_error": 0.071, "cells": 126, "mean_from_the_stack_with_no_layer": 0.092}, "r2SCAN": {"vacuum_step_hafnia_less_silica_eV": -1.333, "slab_gap_eV": 2.36, "highest_filled_state_shares": {"O": 0.95, "Si": 0.0, "Hf": 0.04, "Sc": 0.01, "V": 0.0}, "lowest_empty_state_shares": {"O": 0.27, "Si": 0.0, "Hf": 0.01, "Sc": 0.01, "V": 0.71}, "threshold_shift_V": -0.443, "largest_force_left_eV_per_angstrom": 0.095, "dopants": {"Sc": {"effective_coordination_number": 5.4, "oxygen_bond_angstrom": 2.085, "share_of_its_oxygens_on_Si": 0.11, "share_of_its_oxygens_on_Hf": 0.68}, "V": {"effective_coordination_number": 3.83, "oxygen_bond_angstrom": 1.715, "share_of_its_oxygens_on_Si": 0.25, "share_of_its_oxygens_on_Hf": 0.31}}, "Si_O_Si_bridges": 45, "oxygens_on_one_Si": 6, "O_O_bonds": 0}, "structure_from_the_learned_potentials": {"cell_angstrom": [10.5, 10.5, 30.0], "elements": "O O Si O Si Si Si O O O O Si O O O O O O O Si O Si O Si O Si Si O O Si O Si O O O O O Si O O Si O Si Si O O Si O O O O Si Si O O O Si O Si O O O O O O O O Si O Si Si O O O O O Hf O O Hf Hf Hf O O Hf O O O O O Hf O O Hf Hf Hf Hf O O O O O Hf O Hf O O O Hf O O O O O O O Hf Hf Hf Hf Hf O Hf Hf O O O O O O Hf O O Hf O O O Hf O O Hf O O O O O Sc Sc Sc O O O V O O O Sc O O O O V O O O O V V", "tags": "101011100100100101101010100100100100001110111010000001001110011101100010112121111111211222211212121111211221211222221111112121111111211112211111111111111111111111111111", "positions_angstrom": [[3.679, 1.738, 10.304], [4.858, 1.587, 7.794], [5.043, 6.924, 9.628], [4.294, 5.002, 6.872], [0.32, 2.611, 11.846], [3.214, 2.627, 11.648], [3.44, 8.428, 13.171], [9.667, 4.363, 6.276], [8.791, 8.791, 8.42], [2.053, 9.348, 13.061], [9.619, 6.216, 7.94], [8.195, 3.984, 6.897], [4.372, 5.987, 10.724], [8.882, 0.385, 5.325], [7.023, 5.058, 6.541], [9.882, 2.801, 10.539], [2.601, 3.229, 6.06], [3.101, 1.451, 12.802], [7.319, 2.486, 10.481], [2.325, 1.642, 6.161], [5.399, 4.481, 18.495], [7.65, 1.052, 6.171], [10.072, 2.703, 19.13], [9.894, 7.629, 8.676], [8.643, 1.64, 15.266], [5.708, 5.776, 7.129], [1.197, 8.036, 6.4], [10.493, 5.833, 12.543], [0.794, 8.129, 7.998], [0.125, 5.529, 6.846], [4.18, 9.129, 11.862], [8.999, 10.402, 8.425], [2.305, 1.253, 7.764], [2.057, 7.497, 15.838], [0.942, 1.291, 5.418], [7.701, 0.554, 7.723], [5.988, 5.991, 8.716], [3.509, 1.893, 8.671], [6.456, 0.002, 11.19], [5.96, 8.111, 10.236], [4.313, 5.587, 12.281], [0.524, 9.231, 5.548], [5.751, 9.08, 11.521], [1.821, 0.457, 13.088], [1.743, 3.234, 11.378], [8.339, 3.732, 8.494], [6.871, 6.935, 13.293], [3.242, 3.494, 8.68], [4.696, 9.592, 7.237], [5.389, 7.23, 6.467], [7.774, 2.646, 6.118], [4.857, 0.524, 6.536], [4.173, 8.086, 7.145], [8.55, 4.982, 10.779], [3.883, 7.493, 8.638], [3.593, 0.827, 5.552], [8.512, 3.539, 10.074], [8.791, 7.213, 17.412], [9.346, 6.232, 11.461], [1.544, 5.079, 7.506], [6.196, 0.616, 5.637], [10.266, 3.35, 13.181], [4.047, 3.831, 15.767], [9.892, 7.243, 10.282], [0.556, 6.672, 5.779], [8.855, 0.342, 9.989], [3.358, 6.774, 12.927], [10.387, 0.167, 5.905], [2.803, 8.039, 6.284], [2.924, 4.26, 7.275], [7.729, 0.99, 10.98], [10.269, 0.291, 7.515], [7.987, 1.308, 18.136], [8.541, 0.987, 21.856], [6.127, 4.459, 22.851], [8.251, 4.168, 18.001], [1.852, 6.205, 23.828], [5.125, 6.202, 21.378], [0.29, 1.185, 17.133], [0.64, 7.07, 16.971], [5.195, 6.494, 19.266], [6.453, 10.028, 18.415], [4.025, 3.95, 12.244], [8.472, 7.932, 21.757], [9.538, 0.956, 23.606], [1.016, 7.901, 21.116], [5.039, 2.732, 21.399], [6.126, 0.958, 22.859], [8.324, 2.706, 23.953], [3.182, 7.957, 23.79], [7.015, 6.211, 22.233], [4.222, 6.546, 17.487], [5.446, 1.978, 16.922], [1.853, 9.702, 23.832], [4.094, 8.011, 21.973], [7.016, 2.708, 22.234], [1.536, 2.588, 20.001], [8.322, 6.201, 23.948], [9.854, 9.473, 19.424], [0.751, 4.432, 20.489], [0.549, 0.882, 20.545], [1.56, 5.48, 17.875], [9.539, 4.457, 23.593], [7.639, 2.831, 20.284], [6.546, 2.849, 18.595], [3.178, 0.954, 23.779], [0.101, 2.699, 22.89], [7.28, 6.92, 14.889], [7.016, 9.708, 22.236], [8.592, 4.488, 21.856], [2.656, 6.127, 21.985], [8.321, 9.702, 23.959], [0.1, 6.204, 22.892], [0.1, 9.702, 22.901], [6.125, 7.958, 22.86], [0.813, 4.452, 24.666], [4.07, 4.461, 21.934], [4.086, 0.929, 21.865], [8.493, 8.434, 15.684], [9.216, 4.509, 19.907], [3.383, 4.618, 17.66], [5.516, 1.23, 19.24], [9.538, 7.957, 23.602], [8.524, 7.803, 19.596], [3.18, 4.458, 23.778], [3.607, 7.67, 20.011], [2.955, 0.732, 19.962], [2.651, 9.713, 21.964], [7.534, 9.9, 20.194], [4.646, 9.671, 17.757], [1.657, 6.33, 20.022], [5.092, 9.71, 21.399], [0.812, 0.957, 24.675], [9.116, 0.858, 19.886], [2.646, 2.765, 18.273], [7.414, 6.0, 20.168], [9.872, 6.472, 15.271], [1.851, 2.704, 23.826], [0.811, 7.951, 24.673], [10.388, 9.131, 16.139], [1.384, 9.465, 20.099], [3.348, 4.963, 19.815], [1.288, 0.756, 14.622], [2.576, 2.746, 21.853], [7.405, 9.511, 16.804], [1.456, 8.074, 18.566], [8.296, 5.44, 16.262], [3.688, 8.338, 16.451], [3.766, 0.953, 18.163], [6.078, 1.751, 14.268], [8.21, 6.88, 12.405], [9.973, 6.358, 19.534], [0.96, 0.03, 16.152], [8.325, 1.288, 12.486], [2.437, 10.229, 16.899], [6.32, 8.384, 12.859], [9.344, 2.597, 17.016], [5.789, 5.754, 12.993], [6.517, 7.989, 18.931], [7.986, 9.816, 14.238], [6.746, 4.022, 15.767], [7.714, 0.976, 14.098], [9.642, 4.077, 15.673], [0.623, 1.013, 12.135], [4.147, 8.695, 14.589], [1.55, 4.854, 14.559], [0.044, 4.904, 14.135], [5.504, 2.957, 15.508]]}, "structure_after_r2SCAN": {"cell_angstrom": [10.5, 10.5, 30.0], "elements": "O O Si O Si Si Si O O O O Si O O O O O O O Si O Si O Si O Si Si O O Si O Si O O O O O Si O O Si O Si Si O O Si O O O O Si Si O O O Si O Si O O O O O O O O Si O Si Si O O O O O Hf O O Hf Hf Hf O O Hf O O O O O Hf O O Hf Hf Hf Hf O O O O O Hf O Hf O O O Hf O O O O O O O Hf Hf Hf Hf Hf O Hf Hf O O O O O O Hf O O Hf O O O Hf O O Hf O O O O O Sc Sc Sc O O O V O O O Sc O O O O V O O O O V V", "tags": "101011100100100101101010100100100100001110111010000001001110011101100010112121111111211222211212121111211221211222221111112121111111211112211111111111111111111111111111", "positions_angstrom": [[3.721, 1.707, 10.287], [4.858, 1.587, 7.794], [5.039, 6.917, 9.617], [4.294, 5.002, 6.872], [0.366, 2.546, 11.715], [3.242, 2.603, 11.612], [3.468, 8.407, 13.111], [9.667, 4.363, 6.276], [8.791, 8.791, 8.42], [2.077, 9.322, 13.022], [9.619, 6.216, 7.94], [8.195, 3.984, 6.897], [4.36, 5.96, 10.684], [8.882, 0.385, 5.325], [7.023, 5.058, 6.541], [9.915, 2.784, 10.432], [2.601, 3.229, 6.06], [3.113, 1.435, 12.775], [7.332, 2.473, 10.482], [2.325, 1.642, 6.161], [5.605, 4.333, 18.196], [7.65, 1.052, 6.171], [10.281, 2.577, 18.865], [9.894, 7.629, 8.676], [8.726, 1.546, 15.119], [5.708, 5.776, 7.129], [1.197, 8.036, 6.4], [10.577, 5.757, 12.406], [0.794, 8.129, 7.998], [0.125, 5.529, 6.846], [4.193, 9.119, 11.799], [8.999, 10.402, 8.425], [2.305, 1.253, 7.764], [2.179, 7.294, 15.564], [0.942, 1.291, 5.418], [7.701, 0.554, 7.723], [5.988, 5.991, 8.716], [3.509, 1.893, 8.671], [6.491, -0.019, 11.192], [5.975, 8.099, 10.198], [4.322, 5.555, 12.236], [0.524, 9.231, 5.548], [5.768, 9.058, 11.484], [1.834, 0.428, 12.998], [1.783, 3.198, 11.283], [8.339, 3.732, 8.494], [6.89, 6.875, 13.223], [3.242, 3.494, 8.68], [4.696, 9.592, 7.237], [5.389, 7.23, 6.467], [7.774, 2.646, 6.118], [4.857, 0.524, 6.536], [4.173, 8.086, 7.145], [8.548, 4.957, 10.771], [3.883, 7.493, 8.638], [3.593, 0.827, 5.552], [8.522, 3.522, 10.059], [8.946, 7.04, 17.185], [9.378, 6.201, 11.417], [1.544, 5.079, 7.506], [6.196, 0.616, 5.637], [10.312, 3.259, 13.058], [4.17, 3.68, 15.477], [9.899, 7.246, 10.271], [0.556, 6.672, 5.779], [8.884, 0.334, 9.978], [3.393, 6.756, 12.876], [10.387, 0.167, 5.905], [2.803, 8.039, 6.284], [2.924, 4.26, 7.275], [7.748, 0.972, 10.948], [10.269, 0.291, 7.515], [8.147, 1.189, 17.887], [8.783, 0.809, 21.544], [6.367, 4.283, 22.548], [8.405, 4.001, 17.737], [2.092, 6.03, 23.525], [5.364, 6.025, 21.081], [0.314, 0.879, 17.085], [0.799, 6.873, 16.734], [5.398, 6.308, 18.976], [6.615, 9.852, 18.177], [4.045, 3.919, 12.213], [8.701, 7.757, 21.459], [9.777, 0.781, 23.303], [1.271, 7.738, 20.832], [5.285, 2.566, 21.083], [6.365, 0.783, 22.555], [8.563, 2.531, 23.65], [3.422, 7.781, 23.486], [7.255, 6.036, 21.93], [4.389, 6.379, 17.221], [5.616, 1.898, 16.68], [2.092, 9.527, 23.528], [4.331, 7.836, 21.677], [7.255, 2.532, 21.93], [1.741, 2.427, 19.73], [8.561, 6.025, 23.645], [10.094, 9.281, 19.146], [0.965, 4.277, 20.232], [0.758, 0.724, 20.258], [1.762, 5.304, 17.617], [9.779, 4.282, 23.29], [7.868, 2.69, 20.012], [6.723, 2.68, 18.377], [3.418, 0.779, 23.476], [0.34, 2.523, 22.587], [7.306, 6.823, 14.808], [7.255, 9.533, 21.933], [8.825, 4.332, 21.565], [2.901, 5.951, 21.694], [8.56, 9.527, 23.656], [0.34, 6.029, 22.589], [0.339, 9.527, 22.598], [6.364, 7.783, 22.557], [1.052, 4.276, 24.363], [4.31, 4.287, 21.641], [4.324, 0.753, 21.55], [8.667, 8.278, 15.443], [9.432, 4.373, 19.622], [3.574, 4.449, 17.382], [5.684, 1.052, 18.982], [9.777, 7.781, 23.299], [8.732, 7.645, 19.283], [3.42, 4.283, 23.475], [3.822, 7.486, 19.724], [3.153, 0.562, 19.658], [2.898, 9.548, 21.663], [7.777, 9.726, 19.897], [4.826, 9.528, 17.472], [1.881, 6.158, 19.75], [5.336, 9.533, 21.079], [1.052, 0.781, 24.372], [9.35, 0.672, 19.564], [2.817, 2.604, 17.988], [7.665, 5.825, 19.868], [9.963, 6.363, 15.031], [2.091, 2.528, 23.523], [1.051, 7.776, 24.37], [10.579, 8.932, 15.883], [1.618, 9.302, 19.805], [3.572, 4.783, 19.531], [1.227, 0.752, 14.503], [2.818, 2.568, 21.555], [7.702, 9.375, 16.651], [1.714, 7.928, 18.248], [8.396, 5.295, 16.051], [3.75, 8.176, 16.311], [3.956, 0.82, 17.857], [6.158, 1.564, 14.052], [8.271, 6.843, 12.399], [10.216, 6.213, 19.221], [1.047, -0.124, 15.985], [8.445, 1.252, 12.404], [2.567, 10.117, 16.65], [6.33, 8.319, 12.799], [9.535, 2.461, 16.815], [5.818, 5.699, 12.904], [6.686, 7.827, 18.692], [8.135, 9.684, 14.054], [6.872, 3.929, 15.421], [7.808, 0.845, 13.967], [9.823, 3.988, 15.514], [0.688, 0.948, 11.97], [4.222, 8.701, 14.491], [1.688, 4.752, 14.358], [0.164, 4.802, 13.977], [5.639, 2.84, 15.241]]}, "run_times": ["melt and quench of 2 cells with the learned potential PET-MAD, 64 runs (168 atoms): 1,994 to 5,073 s each on 4 vCPUs (AMD EPYC, Intel Xeon).", "r²SCAN relaxation, 128 runs (168 atoms): 128 to 999 s each on 16 vCPUs (AMD EPYC, Intel Xeon).", "HSE06 single point, 4 runs (168 atoms): 721 to 1,553 s each on 16 vCPUs (AMD EPYC, Intel Xeon)."]}